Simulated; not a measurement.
{"formula": "Mg7NiO8", "space_group": "P4/mmm", "property": "surface energy and band edges", "of": {"face": "(1 0 0)", "terminations": ["Mg4O4, with Mg3NiO4 at 2.10 Å beneath it as cut", "Mg3NiO4, with Mg4O4 at 2.10 Å beneath it as cut"]}, "method": {"name": "r²SCAN+U (U = 2.4 eV on Ni) on a slab, with HSE06 for the band edges that are marked so", "program": "dft", "known_error": "Magnets with a gap are untested, and on ten faces of other crystals ionisation energies were on average 0.8 eV too low in r²SCAN and 0.4 eV off in HSE06, and up to 1.7 and 1.1 too low. No slab in those tests had a U."}, "notes": ["The slab was started in the crystal's magnetic order, and no other was tried at the face.", "The band edges are the crystal's own, and leave out the face's states in the gap, which either side may hold.", "The moments are sizes, for each element's outermost atoms, however deep those lie. Each is within a sphere whose radius is about 0.4 of its atom's shortest bond, so a change in that bond at the face changes the value by that alone.", "The cut breaks 19.8 Mg–O (2.10 Å) and 2.8 Ni–O (2.10 Å) bonds per nm², for the two new faces together.", "The slab's two sides differ, so its energy and stress are their means, and any pair of numbers is in the order of the terminations.", "With a U, the d or f electrons at a face may have several states, and no other was sought.", "The slab is bare and stoichiometric. A learned potential (PET-OMat) chose its cut and starting positions, from which r²SCAN+U relaxed it, with its middle held. A reconstruction may have been missed.", "The remaining notes are on the crystal's structure and ground state.", "In our tests on oxides of divalent Mn or Ni, the gap in r²SCAN with a U was mostly too narrow, by up to 1.8 eV.", "r²SCAN+U can choose the wrong magnetic order, or give one to a crystal that really has none."], "values": {"mean_surface_energy_J_per_m2": 1.1, "ionisation_energy_eV": [5.06, 5.24], "electron_affinity_eV": [0.97, 1.16], "ionisation_energy_hse06_eV": [5.67, 5.83], "electron_affinity_hse06_eV": [0.35, 0.51], "filled_surface_states_above_valence_top_eV": 0.27, "empty_surface_states_below_conduction_bottom_eV": 0.55, "mean_tensile_surface_stress_averaged_over_directions_N_per_m": 3.4, "outer_atoms_move_out_from_slab_middle_A": [{"Mg": -0.03, "O": 0.02}, {"Mg": -0.02, "Ni": -0.04, "O": 0.01}], "moment_within_spheres_of_topmost_atoms_μB": [{"Ni": 1.66}, {"Ni": 1.65}], "their_moment_within_spheres_in_the_crystal_μB": [{"Ni": 1.66}, {"Ni": 1.66}]}, "structure": {"cell": {"a": 4.203, "c": 8.399}, "sites": [["Mg", "1a", 0, 0, 0], ["Mg", "1b", 0, 0, 0.5], ["Mg", "1c", 0.5, 0.5, 0], ["Mg", "4i", 0, 0.5, 0.2513], ["Ni", "1d", 0.5, 0.5, 0.5], ["O", "2e", 0, 0.5, 0.5], ["O", "2f", 0, 0.5, 0], ["O", "2g", 0, 0, 0.2508], ["O", "2h", 0.5, 0.5, 0.2491]], "relaxed_in": "r²SCAN+U (U = 2.4 eV on Ni)", "starting_structure": "a calculated one, made by putting other elements into a structure from the Materials Project or the Crystallography Open Database and relaxing it with the learned potential PET-OMat", "slab": {"atoms": 160, "thickness_A": 21.0, "surface_cell": {"a": 8.4, "b": 8.41, "gamma": 90.0}}}, "ground_state": {"method": "r²SCAN+U", "program": "dft", "energy_above_hull_meV_per_atom": 1, "magnetic_order": "antiferromagnetic"}, "run_times": {"this_property": ["The learned potential PET-OMat, first guess at the structure, which DFT may not use (32 atoms): 8 s on 4 vCPUs (AMD EPYC).", "The learned potential PET-OMat, screening and relaxations of candidate slabs, 5 runs: from 12 s (at most 96 atoms) to 4.0 min (at most 200 atoms, 7 faces) on 16 vCPUs (AMD EPYC), summing to 7.3 min.", "r²SCAN+U single point, 15 runs (spin-polarised): from 11 s (32 atoms, 108 k-points) to 4.0 min (160 atoms, 9 k-points, cell with vacuum) on 16 vCPUs, summing to 19 min.", "r²SCAN+U single point, 4 runs (spin-polarised): from 11 s (32 atoms, 48 k-points) to 59 s (64 atoms, 16 k-points, cell with vacuum) on 4 vCPUs, summing to 2.2 min.", "r²SCAN+U single point, 4 runs (256 atoms, 9 k-points, spin-polarised, cell with vacuum): 4.8 to 7.1 min each on 32 vCPUs (AMD EPYC), summing to 24 min.", "r²SCAN+U relaxation in a fixed cell (64 atoms, 9 k-points, spin-polarised, cell with vacuum, 4 steps): 31 s on 4 vCPUs (AMD EPYC 9R45).", "r²SCAN+U relaxation in a fixed cell, 8 runs (spin-polarised, cell with vacuum): from 26 s (96 atoms, 9 k-points, 4 steps) to 3.4 min (256 atoms, 2 k-points, 4 steps) on 16 vCPUs (AMD EPYC), summing to 13 min.", "r²SCAN+U relaxation in a fixed cell (64 atoms, 9 k-points, spin-polarised, cell with vacuum, 4 steps): 5 s on one H100 GPU.", "r²SCAN+U single point with band energies, 3 runs (spin-polarised, cell with vacuum): from 80 s (96 atoms, 16 k-points, bands at 17 k-points) to 3.6 min (160 atoms, 9 k-points, bands at 16 k-points) on 16 vCPUs (AMD EPYC), summing to 6.7 min.", "r²SCAN+U single point with band energies (32 atoms, 32 k-points, bands at 1 k-point, spin-polarised): 16 s on 4 vCPUs (AMD EPYC).", "r²SCAN+U single point with band energies, 2 runs (256 atoms, 9 k-points, bands at 15 k-points, spin-polarised, cell with vacuum): 15 to 16 min each on 32 vCPUs (AMD EPYC).", "HSE06 single point with band energies (32 atoms, 32 k-points, bands at 2 k-points, spin-polarised): 47 s on 16 vCPUs (AMD EPYC).", "HSE06 single point, 2 runs (64 atoms, 9 k-points, spin-polarised, cell with vacuum): 43 to 45 min each on 16 vCPUs (AMD EPYC).", "HSE06 single point, 3 runs (spin-polarised, cell with vacuum): from 52 min (96 atoms, 4 k-points) to 5.4 h (160 atoms, 2 k-points) on 32 vCPUs, summing to 11 h.", "Together these used 424 vCPU-hours and 5 s of an H100.", "These runs were for 5 cuts of its faces together."]}}